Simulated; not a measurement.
{"formula": "CsNdGeI6", "space_group": "P312", "property": "band gap", "method": {"name": "HSE06, without phonons or spin–orbit coupling, but for the values that name the coupling", "program": "our DFT code", "known_error": "In our tests on six semiconductors with 4f electrons in the core, HSE06's gap was narrower than the measured one, mostly an edge of absorption, by 0.35 eV on average and by up to 0.6."}, "notes": ["HSE06's band edges were sought on its k-mesh, at points where the ground state's bands lie at or near their edges, and where its own levels pointed to a narrower gap. So a place that symmetry doesn't fix is usually taken from those bands, and is only rough.", "Real 4f levels can lie within the gap, and absorb light below it.", "Coordinates of k are in the reciprocal axes of the conventional cell.", "The remaining notes are on the crystal's structure and ground state.", "Nd is calculated as trivalent, with its 4f electrons held in the core, so their moment and levels are left out. Its PAW file is pslibrary's, regenerated with an added f projector that was set by agreement with VASP.", "The ground state's values with spin–orbit coupling are our DFT code's without it, plus the changes that VASP finds in r²SCAN, since our DFT code can't add it with our PAW files that hold 4f electrons in the core."], "caution": "The crystal's structure or ground state is in some doubt; see the notes after the results.", "structure": {"cell": {"a": 7.951, "c": 7.956}, "sites": [["Cs", "1a", 0, 0, 0], ["Nd", "1d", "1/3", "2/3", 0.5], ["Ge", "1f", "2/3", "1/3", 0.5], ["I", "6l", 0.3884, 0.0109, 0.2742]], "relaxed_in": "r²SCAN+rVV10", "starting_structure": "a calculated one from the Alexandria database"}, "values": {"band_gap_eV": 3.49, "gap_type": "indirect, but nearly direct", "valence_top_at": "near k = (0.67, −0.33, 0.41)", "conduction_bottom_at": "near k = (0.67, −0.33, 0.27)", "least_direct_gap_eV": 3.5, "least_direct_gap_at": "near k = (0.67, −0.33, 0.33)", "band_gap_with_spin_orbit_eV": 3.33, "least_direct_gap_with_spin_orbit_eV": 3.34}, "ground_state": {"method": "r²SCAN+rVV10", "program": "our DFT code", "energy_above_hull_meV_per_atom": 63, "band_gap_eV": 2.99, "band_gap_with_spin_orbit_eV": 2.83, "magnetic_order_without_4f_moments": "none"}, "notes_on_the_results": {"notes": ["At their nearest, the two edges' k-points lie 0.11 Å⁻¹ apart.", "The gap with spin–orbit coupling is HSE06's, less the 0.16 eV that the coupling takes from the gap in VASP's r²SCAN on this structure. That is only an estimate, and may be too wide, since VASP's band edges weren't searched for. The least direct gap with it is estimated in the same way. The coupling can't be added in our DFT code, since our PAW files with 4f electrons in the core are only scalar-relativistic.", "The remaining notes are on the crystal's structure and ground state.", "The ground state's band edges weren't searched for again with spin–orbit coupling, so its gap with that may be too wide."]}, "run_times": {"this_property": ["Our DFT code, HSE06 single point with band energies (9 atoms, 3×3×3 k-mesh, bands at 5 k-points): 91 s on 16 vCPUs (AMD EPYC)."]}}